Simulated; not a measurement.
{"formula": "NbPd4Au3", "space_group": "I4/mmm", "property": "orbital make-up of the electronic states", "method": {"name": "r²SCAN, with Löwdin's projections of the states", "program": "our DFT code", "known_error": "In our tests on 61 crystals, our DFT code and VASP agreed within 0.05 eV on a centre and 1 point on a share nine times in ten, but another choice of orbitals often changes a share by 10 to 60% of itself, and typically moves a centre by 0.1 eV, or by 0.3 for an early metal's d and 0.7 for a metal's p."}, "notes": ["Our DFT code projects the states on free atoms' orbitals, made orthogonal by Löwdin's method, and our own script averages over energy, so counts and shares are approximate.", "A shell's centre is the mean energy of the middle 80% of its filled states, over all its element's atoms, and its marks are the means around their 10% and 90% points. Its count includes its share of the bonds, so a formally empty shell has one too.", "Energies are from the Fermi level, and states are counted down to −12 eV, or −17 for Nb 4d. A shell may have gaps between its marks, so its centre is a mean and needn't be a level. Weight in a distant band can pull a mark far out, and the centre too.", "Densities of states are of both spins, and are converged to about 5%, except beside narrow peaks and in dips. Those at the Fermi level are averaged over about 0.1 eV, so beside a steep edge they take in its tail.", "The rest of the states lies in shells that aren't named, such as most elements' outer s, or in no orbital, as between the atoms. Most metals' empty p shells aren't projected on, so their neighbours' counts and shares take in part of that weight.", "These states are calculated without spin–orbit coupling, which would split Au 5d."], "structure": {"cell": {"a": 4.041, "c": 15.815}, "sites": [["Nb", "2a", 0, 0, 0], ["Pd", "8g", 0, 0.5, 0.1187], ["Au", "2b", 0, 0, 0.5], ["Au", "4e", 0, 0, 0.2546]], "relaxed_in": "r²SCAN", "starting_structure": "a calculated one from the Alexandria database"}, "values": {"filled_shells": {"Nb 4d": {"electrons_per_atom": 4.0, "centre_eV": -3.37, "lower_mark_eV": -6.3, "upper_mark_eV": -0.5}, "Pd 4d": {"electrons_per_atom": 9.3, "centre_eV": -3.02, "lower_mark_eV": -5.4, "upper_mark_eV": -1.3}, "Au 5d": {"electrons_per_atom": 9.7, "centre_eV": -4.45, "lower_mark_eV": -6.2, "upper_mark_eV": -1.9}}, "states_at_the_fermi_level_per_eV_per_atom": 0.47, "mean_states_per_eV_per_atom_in_ranges_from_the_fermi_level": {"−1.5 to 0 eV": 0.75, "−0.3 to 0 eV": 0.47, "0 to 0.3 eV": 0.57, "0 to 1.5 eV": 0.64}, "shares_at_the_fermi_level_percent": {"Nb 4d": 27, "Pd 4d": 27, "Au 5d": 12, "the rest": 34}, "states_at_the_fermi_level_per_eV_per_atom_of_its_element": {"Nb 4d": 1.02, "Pd 4d": 0.25, "Au 5d": 0.15}}, "ground_state": {"method": "r²SCAN", "program": "our DFT code", "energy_above_hull_meV_per_atom": 26, "magnetic_order": "none"}, "notes_on_the_results": {"notes": ["Within 1.5 eV of the Fermi level the density of states, per eV and atom and averaged over about 0.1 eV, is highest (1.37) at the lower end of that range. Within 1.5 eV of the Fermi level it is lowest (0.41) at −0.70 eV."]}, "run_times": {"this_property": ["Our DFT code, r²SCAN single point with density of states (8 atoms, 9×9×9 k-mesh, 17×17×17 k-mesh for the density of states): 24 s on 16 vCPUs (AMD EPYC)."]}}